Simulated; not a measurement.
{"formula": "Y3Rh9B2As", "space_group": "P-3m1", "property": "Bader charges", "method": {"name": "r²SCAN, with Bader's analysis of the density", "program": "our DFT code", "known_error": "In our tests on over 100 crystals, our DFT code's and VASP's mean charges of an element differed by 0.01 e in the median, and by about 0.3 e at most, in perchlorates, where our DFT code's match a calculation with all the electrons."}, "notes": ["A Bader charge is not an oxidation state: in a salt it's usually smaller, and in an alloy it also counts how the atoms share the space.", "Our own script averages the atoms' charges, and gives any maximum of the density on a bond between two like atoms of a non-metal or metalloid to those atoms.", "Electrons between the atoms, as in an electride, count as an atom's unless the density has a maximum there."], "values": {"mean_charges_e": {"Y": 1.8, "Rh": -0.6, "B": 0.0, "As": -0.05}, "mean_basin_volumes_Å3": {"Y": 14.2, "Rh": 18.7, "B": 6.3, "As": 13.4}}, "structure": {"cell": {"a": 6.061, "c": 7.442}, "sites": [["Y", "1a", 0, 0, 0], ["Y", "2d", "1/3", "2/3", 0.3309], ["Rh", "3e", 0.5, 0, 0], ["Rh", "6i", 0.1776, 0.8224, 0.6826], ["B", "2d", "1/3", "2/3", 0.8553], ["As", "1b", 0, 0, 0.5]], "relaxed_in": "r²SCAN", "starting_structure": "a calculated one from the Alexandria database"}, "ground_state": {"method": "r²SCAN", "program": "our DFT code", "energy_above_hull_meV_per_atom": 84, "magnetic_order": "none"}, "run_times": {"this_property": ["Our DFT code, r²SCAN single point with Bader charges (15 atoms, 448 k-points): 33 s on 16 vCPUs (Intel Xeon)."]}}